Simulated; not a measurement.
{"formula": "CsCu3MnSe4", "space_group": "P2_1/m", "property": "orbital make-up of the electronic states", "method": {"name": "r²SCAN, with Löwdin's projections of the states", "program": "our DFT code", "known_error": "In our tests on 61 crystals, our DFT code and VASP agreed within 0.05 eV on a centre and 1 point on a share nine times in ten, but another choice of orbitals often changes a share by 10 to 60% of itself, and typically moves a centre by 0.1 eV, or by 0.3 for an early metal's d and 0.7 for a metal's p."}, "notes": ["Our DFT code projects the states on free atoms' orbitals, made orthogonal by Löwdin's method, and our own script averages over energy, so counts and shares are approximate.", "A shell's centre is the mean energy of the middle 80% of its filled states, over all its element's atoms, and its marks are the means around their 10% and 90% points. Its count includes its share of the bonds, so a formally empty shell has one too.", "Energies are from the Fermi level, and states are counted down to −12 eV, or −17 for Cs 5p and Se 4p. A shell may have gaps between its marks, so its centre is a mean and needn't be a level. Weight in a distant band can pull a mark far out, and the centre too.", "Densities of states are of both spins, and are converged to about 5%, except beside narrow peaks and in dips. Those at the Fermi level are averaged over about 0.1 eV, so beside a steep edge they take in its tail.", "The empty d shell of Cs isn't projected on, though those of Ca, Sr and Ba are. So the other atoms' figures take in part of that weight, and can read up to about a fifth higher than they would beside one of those three.", "The rest of the states lies in shells that aren't named, such as most elements' outer s, or in no orbital, as between the atoms. Most metals' empty p shells aren't projected on, so their neighbours' counts and shares take in part of that weight.", "These states are calculated without spin–orbit coupling, which would split Cs 5p and Se 4p.", "The remaining notes are on the crystal's structure and ground state.", "r²SCAN can give a metal moments that are too large, or that the real one lacks, and can choose the wrong order."], "structure": {"cell": {"a": 5.774, "b": 7.648, "c": 10.416, "beta": 106.49}, "sites": [["Cs", "2e", 0.1879, 0.25, 0.382], ["Cu", "2e", 0.1454, 0.25, 0.7963], ["Cu", "4f", 0.2789, 0.0088, 0.9979], ["Mn", "2e", 0.649, 0.25, 0.7901], ["Se", "2e", 0.8049, 0.25, 0.6049], ["Se", "2e", 0.9887, 0.25, 0.0011], ["Se", "4f", 0.4002, 0.5063, 0.7944]], "relaxed_in": "r²SCAN", "starting_structure": "a calculated one from the Open Quantum Materials Database"}, "values": {"filled_shells": {"Cs 5p": {"electrons_per_atom": 6.0, "centre_eV": -8.35, "lower_mark_eV": -8.4, "upper_mark_eV": -8.3}, "Cu 3d": {"electrons_per_atom": 9.7, "centre_eV": -2.43, "lower_mark_eV": -4.0, "upper_mark_eV": -1.1}, "Mn 3d": {"electrons_per_atom": 5.4, "centre_eV": -2.84, "lower_mark_eV": -4.4, "upper_mark_eV": -0.8}, "Se 4p": {"electrons_per_atom": 4.8, "centre_eV": -3.06, "lower_mark_eV": -5.3, "upper_mark_eV": -0.6}}, "states_at_the_fermi_level_per_eV_per_atom": 0.32, "mean_states_per_eV_per_atom_in_ranges_from_the_fermi_level": {"−1.5 to 0 eV": 0.84, "−0.3 to 0 eV": 0.55, "0 to 0.3 eV": 0.3, "0 to 1.5 eV": 0.15}, "shares_at_the_fermi_level_percent": {"Se 4p": 58, "Cu 3d": 24, "Mn 3d": 13, "the rest": 5}, "states_at_the_fermi_level_per_eV_per_atom_of_its_element": {"Cu 3d": 0.23, "Mn 3d": 0.37, "Se 4p": 0.41}}, "ground_state": {"method": "r²SCAN", "program": "our DFT code", "energy_above_hull_meV_per_atom": 28, "magnetic_order": "ferromagnetic"}, "notes_on_the_results": {"notes": ["Within 1.5 eV of the Fermi level the density of states, per eV and atom and averaged over about 0.1 eV, is highest (1.07) at −0.55 eV. Within 1.5 eV of the Fermi level it is lowest (0.000) at +1.40 eV."]}, "run_times": {"this_property": ["Our DFT code, r²SCAN single point with density of states (18 atoms, 140 k-points, 756-point k-mesh for the density of states, spin-polarised): 4.8 min on 16 vCPUs (Intel Xeon)."]}}